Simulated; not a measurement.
{"formula": "WMoTe4", "space_group": "Cm", "property": "band gap", "method": {"name": "HSE06, without phonons or spin–orbit coupling, but for the values that name the coupling", "program": "dft", "known_error": "In our tests HSE06 closed several narrow gaps, of up to 0.3 eV, and an optical one of 0.75 eV. A zero can also be false where the real crystal has a lower symmetry."}, "notes": ["The calculation keeps the crystal's symmetry, so it could miss a gap that needs orbitals or charges to order, or atoms to pair."], "caution": "The crystal's structure or ground state is in some doubt; see the notes after the results.", "values": {"band_gap_eV": 0.0, "band_gap_with_spin_orbit_eV": 0.0}, "structure": {"cell": {"a": 14.735, "b": 3.489, "c": 6.302, "beta": 102.84}, "sites": [["W", "2a", 0, 0, 0], ["Mo", "2a", 0.4865, 0, 0.6348], ["Te", "2a", 0.0951, 0, 0.4416], ["Te", "2a", 0.3918, 0, 0.1917], ["Te", "2a", 0.637, 0, 0.9744], ["Te", "2a", 0.8498, 0, 0.6624]], "relaxed_in": "r²SCAN+rVV10", "starting_structure": "a calculated one from the Alexandria database"}, "ground_state": {"method": "r²SCAN+rVV10", "program": "dft", "energy_above_hull_meV_per_atom": 9, "band_gap_eV": 0.0, "band_gap_with_spin_orbit_eV": 0.0, "magnetic_order": "none"}, "notes_on_the_results": {"notes": ["The bands touch, cross or nearly do, so any gap is under 0.05 eV.", "The band edges aren't followed once the gap has closed, so how far the bands overlap or have crossed is unknown.", "When HSE06 is made self-consistent with spin–orbit coupling, any gap is still under 0.05 eV.", "The remaining notes are on the crystal's structure and ground state.", "The ground state's bands, in r²SCAN+rVV10, touch or overlap only slightly, and that functional can close a real gap."]}, "run_times": {"this_property": ["HSE06 single point with band energies (6 atoms, 135 k-points, bands at 8 k-points): 26 s on 16 vCPUs (AMD EPYC).", "HSE06 single point (6 atoms, 135 k-points): 17 s on 16 vCPUs (AMD EPYC).", "HSE06+SOC single point with band energies (6 atoms, 135 k-points, bands at 2 k-points): 4.5 min on 16 vCPUs (AMD EPYC).", "Together these used 84 vCPU-minutes."]}}